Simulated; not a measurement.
{"material": "amorphous Hf₃₆Si₂₆Nb₂₃Y₁₅ oxide", "nominal_atomic_percent": {"Hf": 11.84, "Nb": 7.57, "O": 67.11, "Si": 8.55, "Y": 4.93}, "how_its_cells_were_made": "The learned potential PET-MAD-S 1.6 cooled 6 melts of about 99 atoms (starting temperature 4200 to 4500 K) at 93 to 99 K/ps, with its pressure corrected to DFT's, to 45% of their starting temperature, and then to 300 K in a few ps. VASP, in r²SCAN+rVV10 without spin, then relaxed each glass's atoms and volume at 0 K. Springs kept the hot anions from pairing. So fast a quench leaves more disorder than a real glass has, and the composition may really crystallise or unmix.", "cell": "Number 3 of 6. One cell's values scatter about the glass's.", "atoms_in_the_cell": {"Hf": 11, "Nb": 8, "O": 67, "Si": 8, "Y": 6}, "structure": {"method": "A learned potential's quench, last relaxed in r²SCAN+rVV10 by our DFT code.", "cubic_cell_side_angstrom": 10.907, "positions_angstrom": {"Hf": [[4.46, 2.69, 2.79], [0.48, 8.98, 0.03], [5.44, 8.35, 10.4], [7.39, 7.74, 4.96], [3.66, 10.06, 8.44], [6.02, 9.78, 2.91], [10.35, 2.01, 10.11], [0.04, 5.3, 10.45], [9.76, 0.17, 1.85], [6.35, 10.07, 6.88], [8.27, 4.24, 1.47]], "Nb": [[2.66, 3.95, 0.09], [0.52, 10.06, 7.96], [8.45, 7.42, 1.33], [5.74, 5.28, 10.31], [0.15, 8.85, 4.88], [1.22, 2.52, 3.64], [9.76, 4.51, 7.6], [9.34, 1.09, 6.49]], "O": [[4.53, 6.48, 0.17], [6.08, 3.27, 5.73], [8.71, 2.61, 8.91], [1.76, 9.86, 9.5], [8.97, 1.27, 0.42], [7.11, 3.76, 10.65], [2.08, 5.04, 9.57], [5.74, 9.67, 8.8], [1.07, 6.95, 4.78], [9.01, 5.91, 2.36], [5.39, 7.76, 4.15], [6.77, 5.77, 1.14], [5.77, 4.26, 3.34], [4.32, 9.52, 6.51], [3.42, 6.37, 7.12], [10.74, 1.71, 2.67], [5.86, 1.23, 3.54], [2.45, 2.17, 2.13], [1.01, 8.44, 7.07], [8.19, 5.25, 8.02], [7.43, 8.24, 2.74], [0.65, 4.34, 3.86], [9.18, 6.33, 10.72], [10.85, 3.77, 9.02], [9.88, 3.74, 0.46], [6.21, 6.67, 9.16], [7.92, 2.77, 2.72], [2.2, 9.4, 1.29], [8.41, 1.29, 4.84], [3.68, 8.28, 9.31], [10.25, 9.04, 9.2], [2.17, 0.09, 7.37], [1.33, 4.75, 1.05], [2.99, 7.47, 3.04], [3.91, 4.31, 1.65], [6.69, 9.8, 4.88], [4.09, 0.36, 10.01], [9.39, 7.94, 4.9], [4.74, 1.69, 1.03], [2.02, 9.44, 4.87], [0.3, 0.18, 0.37], [4.42, 4.05, 9.96], [10.47, 0.83, 8.3], [4.98, 1.1, 6.9], [7.01, 5.77, 5.16], [7.8, 0.51, 7.31], [7.45, 8.19, 10.76], [3.95, 10.13, 3.18], [10.71, 9.85, 3.41], [9.74, 8.89, 1.22], [1.81, 4.71, 6.06], [4.34, 5.23, 5.13], [3.92, 3.58, 7.16], [7.4, 8.32, 6.93], [5.94, 10.27, 0.73], [1.0, 7.16, 10.67], [10.61, 6.18, 8.47], [3.3, 2.44, 4.38], [1.66, 2.38, 10.44], [6.6, 1.26, 9.96], [6.23, 3.15, 8.26], [9.83, 2.85, 6.51], [10.19, 5.36, 5.93], [10.36, 10.31, 6.18], [1.06, 1.41, 5.05], [4.78, 8.43, 1.58], [7.86, 0.05, 2.66]], "Si": [[7.22, 2.64, 9.43], [5.45, 0.69, 10.89], [3.33, 8.85, 2.31], [5.29, 2.69, 7.04], [7.49, 1.43, 3.51], [5.91, 4.65, 4.9], [0.66, 5.41, 5.1], [3.37, 4.91, 6.44]], "Y": [[2.45, 0.65, 0.6], [4.81, 6.23, 2.42], [3.1, 0.41, 5.38], [8.51, 7.34, 8.77], [1.93, 7.0, 8.61], [3.43, 7.8, 5.26]]}}, "density": {"method": "The volume that VASP's r²SCAN+rVV10 gave after the learned potential's quench.", "known_error": "It was 4% from the measured density (root mean square) in 45 oxide glasses and dense films.", "g_per_cm3": 5.81}, "thermal_conductivity": {"method": "Calculated by the harmonic theory of Allen and Feldman, in r²SCAN+rVV10 without spin, by our plane-wave PAW DFT code. That relaxed the cell's atoms again at its volume, to 0.003 eV/Å, and found its force constants by perturbation theory, at 500 eV and Γ. They were interpolated to 4×4×4 wavevectors, with the long-ranged forces of the Born charges. A mode's diffusivity sums its couplings to the others by the heat flux, and we gave that sum's delta function a Gaussian's standard deviation of 1.2 meV, which is four spacings of the lower half of the modes. The modes have Bose–Einstein statistics, and the structure is frozen at every temperature. Anharmonicity, the long free paths of sound waves, any electrons' heat and a film's interfaces are left out.", "known_error": "It usually reads low, and it failed its check on films. For about 55 bulk oxide glasses at room temperature, it gave a median 0.8 of the measured value, and 0.65 to 1.1 for eight in ten. About a quarter of those were measured as diffusivities, which we multiplied by our own heat capacities. For 19 oxide and nitride films the median was 0.8 too, but that range was 0.5 to 1.6, and it predicted the changes between one laboratory's films no better than assuming none. In–Zn and In–Ga–Zn oxides read 0.45 to 0.75, and no oxide of Hf or Zr could be checked. Other temperatures are nearly unchecked, and the cold values can be much lower still, as Si₃N₄'s was at 100 K.", "at_300_k_w_per_m_k": 0.764, "along_x_y_and_z_at_300_k_w_per_m_k": [0.777, 0.783, 0.732], "by_temperature_w_per_m_k": {"100 K": 0.39, "150 K": 0.531, "200 K": 0.634, "250 K": 0.709, "300 K": 0.764, "400 K": 0.833, "500 K": 0.873, "600 K": 0.898}}, "dielectric_response": {"method": "Perturbation theory in r²SCAN+rVV10 by our DFT code, on a shifted 2×2×2 mesh, with the ions' part from the harmonic modes at Γ. One soft mode can dominate that part in a cell.", "known_error": "These weren't themselves checked against measurements. In 356 oxide cells both constants were a median 2% above those of a method in VASP, whose static constant erred by about 25% against measured oxides. That one was 1.6 to 1.8 times too high for five of nine films with much La or Zr, and only 0.4 to 0.6 of the four highest measured constants, those of Nb₂O₅, SrTa₂O₆, LaLuO₃ and a bismuth borate.", "electronic_dielectric_constant": 3.86, "static_dielectric_constant": 14.8, "mean_born_charges_e": {"Hf": 4.95, "Nb": 5.53, "O": -2.25, "Si": 3.64, "Y": 3.86}}, "run_times": ["r²SCAN+rVV10 relaxation, perturbation theory with a field and Allen–Feldman sums in our DFT code (100 atoms): 640 s on 16 vCPUs (AMD EPYC)."]}